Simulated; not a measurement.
{"formula": "Ni3Mn3S8", "space_group": "R-3m", "property": "magnetic ground state among collinear orders", "method": {"name": "r²SCAN", "program": "dft", "known_error": "On metals of V to Ni other than oxides and halides in our tests, it told rightly whether a magnet has a net moment or is an antiferromagnet in 82 of 96, made strong magnets' net moments 14% too large on average, and gave moments to 13 of 22 that have no magnetic order. Its competing phases and elements may have used any of our builds. Put on one zero, their energies agreed within 0.13 meV per atom in nine of ten, but about one magnetic run in fifty ended in another state."}, "notes": ["The moments are spins alone, and a site's is that within a sphere whose radius is about 0.4 of its atom's shortest bond.", "A label such as Ni1 counts that element's sites, in the structure's order.", "The polarisation is averaged over about 0.1 eV.", "Moments that are too large can reverse the polarisation's sign, as they do in iron.", "In our tests r²SCAN made most magnetic metals' net moments too large, a few by over half. A weak moment can be several times too large, and even a large one may not be real.", "Without a U, r²SCAN can turn an insulating sulfide or selenide with moments into a metal, as r²SCAN did GaV₄S₈ in our tests, though most such metals had no gap in HSE06 either."], "caution": "Some of these results are doubtful; see the notes after them.", "structure": {"cell": {"a": 6.821, "c": 16.761}, "sites": [["Ni", "3a", 0, 0, 0], ["Ni", "6c", 0, 0, 0.3759], ["Mn", "9d", 0.5, 0, 0.5], ["S", "6c", 0, 0, 0.2458], ["S", "18h", 0.1582, 0.8418, 0.084]], "relaxed_in": "r²SCAN", "starting_structure": "a calculated one from the Alexandria database"}, "values": {"magnetic_order": "ferrimagnetic", "kind_of_order_is_decided_in_this_method": true, "net_moment_μB_per_formula_unit": 7.18, "magnetisation_T": 0.37, "site_moments_μB": {"Ni1": -0.7, "Ni2": -0.76, "Mn": 3.28, "S1": -0.1, "S2": -0.1}, "spin_polarisation_at_fermi_level_percent": 11, "list_of_orders": [{"order": "parallel spins on Mn with Ni1 and Ni2 opposed", "energy_meV_per_magnetic_atom": 0}, {"order": "spins opposed in none of the Mn–Mn pairs at 3.41 Å, none at 5.91 Å and all at 5.92 Å (0.7 μB on only 2/3 of the Ni)", "energy_meV_per_magnetic_atom": 22}, {"order": "spins opposed in 2/3 of the Mn–Mn pairs at 3.41 Å, 2/3 at 5.91 Å and 2/3 at 5.92 Å", "energy_meV_per_magnetic_atom": 31}, {"order": "spins opposed in 1/3 of the Mn–Mn pairs at 3.41 Å, 2/3 at 5.91 Å and 1/3 at 5.92 Å (0.7 μB on only 2/3 of the Ni)", "energy_meV_per_magnetic_atom": 35}]}, "ground_state": {"method": "r²SCAN", "program": "dft", "energy_above_hull_meV_per_atom": 20}, "notes_on_the_results": {"notes": ["By their coarse meshes of k-points, the list's energies can be several meV off.", "Spins are opposed in all of the Mn–Ni1 pairs at 3.42 Å and in all of the Mn–Ni2 pairs at 3.99 Å.", "This is the lowest state found from 22 collinear starts. The list's distances and energies, per Ni or Mn atom, are from rougher runs with fewer k-points, on the structure relaxed from parallel spins. With the two compared states relaxed and with the full k-points, the best other state whose large spins aren't parallel lies 18.5 meV per Ni or Mn atom higher. The list leaves out further states, from +44 up."]}}